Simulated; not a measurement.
{"formula": "RbAgZrBr6", "space_group": "P-31c", "property": "refractive index and optical absorption", "method": {"name": "r²SCAN+rVV10 by independent particles, moved to HSE06's gap, without excitons, local fields, phonons or spin–orbit coupling", "program": "dft", "known_error": "In our tests on 54 crystals with direct gaps over 1.2 eV, it missed the refractive index measured below the gap by 3% on average, while Abbe numbers were about a quarter too high, and absorption near the edge was often only half the measured."}, "notes": ["The onsets share the error of HSE06's gap. In our tests on nine compounds of Cu with an early transition metal, HSE06 was usually too wide, by 0.3 eV on average, and in two such oxides of Ag it was within 0.25.", "The remaining notes are on the crystal's structure and ground state.", "r²SCAN+rVV10 puts Cu's and Ag's filled d levels too high, so such a compound's gap is typically 1 to 2 eV too narrow, and can close."], "values": {"refractive_index_at_long_wavelengths": 1.89, "electronic_permittivity": 3.56, "refractive_index_at_589_nm": 1.96, "refractive_index_at_589_nm_by_polarisation": {"across c": 1.98, "along c": 1.92}, "birefringence_at_long_wavelengths": 0.04, "birefringence_at_589_nm": 0.06, "abbe_number": 14, "onset_of_direct_absorption_at_1_per_μm_eV": 3.17, "onset_above_band_gap_eV": 0.01, "onset_of_direct_absorption_at_10_per_μm_eV": 3.33, "direct_absorption_at_589_nm_per_μm": 0, "efficiency_of_an_ideal_solar_cell_0.5_μm_thick_by_direct_absorption_percent": 2.7}, "structure": {"cell": {"a": 7.224, "c": 13.992}, "sites": [["Rb", "2b", 0, 0, 0], ["Ag", "2c", "1/3", "2/3", 0.25], ["Zr", "2d", "2/3", "1/3", 0.25], ["Br", "12i", 0.0229, 0.3888, 0.6391]], "relaxed_in": "r²SCAN+rVV10", "starting_structure": "a calculated one from the Alexandria database"}, "ground_state": {"method": "r²SCAN+rVV10", "program": "dft", "energy_above_hull_meV_per_atom": 54, "magnetic_order": "none"}, "notes_on_the_results": {"notes": ["Every transition is moved up by 0.92 eV, which makes the least direct gap 3.16 eV, as in HSE06. That is also its band gap.", "The transition across r²SCAN+rVV10's least direct gap, at Γ, is weak: its Kane energy 2|p|²/m is 0.33 eV, as a mean over polarisations (0.49 across c and 0.00 along c). That is summed over the 4 transitions within about 0.03 eV of the lowest. The first transition at that point whose mean Kane energy is 1 eV or more lies 1.15 eV higher.", "Some polarisation reaches 1 per μm at 3.16 eV, and at 3.34 eV all of them do, a spread of 0.18 eV. By axis, it is first reached at 3.16 eV across c and 3.34 eV along c.", "Up to 10 eV, the mean ε₂, smoothed by 0.1 eV, has peaks of 1.4 at 3.5 eV, 3.5 at 4.7 eV, 4.6 at 7.2 eV and 4.0 at 8.4 eV.", "Sunlight (AM1.5G) offers 1.2 mA/cm² above the band gap of 3.16 eV, of which a film 500 nm thick on a mirror, with no reflection at its front, absorbs 1.0. With only the radiative loss of a perfect absorber with that gap, a film's efficiency would be 2.7%."]}, "run_times": {"this_property": ["HSE06 single point with band energies (18 atoms, 32 k-points, bands at 1 k-point): 21 s on 32 vCPUs (AMD EPYC).", "r²SCAN+rVV10 single point with independent-particle optics (18 atoms, 32 k-points, 200 bands, k·p interpolation between the k-points): 59 s on 4 vCPUs (AMD EPYC).", "r²SCAN+rVV10 single point with independent-particle optics (18 atoms, 32 k-points, 1 k-point for the optics, 47 empty bands): 27 s on 4 vCPUs (AMD EPYC).", "Together these used 17 vCPU-minutes."]}}